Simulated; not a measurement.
{"formula": "ZrCoSi3", "space_group": "Cmmm", "property": "electric field gradients and quadrupole couplings", "method": {"name": "r²SCAN", "program": "dft", "known_error": "In our tests on 74 crystals, 83 quadrupole couplings of various elements lay typically 10% from the measured ones, and within 25% four times in five, though small ones can be far off."}, "notes": ["The gradients are for atoms at rest. Vzz is the tensor's principal value of largest size. A coupling is the size of eQVzz/h, for the isotope's tabulated quadrupole moment Q (Stone, IAEA, INDC(NDS)-0833, 2021). A site's number counts its element's sites in the structure's order.", "The remaining notes are on the crystal's structure and ground state.", "r²SCAN puts the magnetic metals Cr, Fe and Co too low in energy beside many of their compounds, so one that has been made can seem unstable, most of all where that element is among its competing phases."], "caution": "Some of these results are doubtful; see the notes after them.", "structure": {"cell": {"a": 3.836, "b": 20.444, "c": 3.787}, "sites": [["Zr", "4i", 0, 0.1716, 0], ["Co", "4j", 0, 0.3876, 0.5], ["Si", "4i", 0, 0.4421, 0], ["Si", "4j", 0, 0.0581, 0.5], ["Si", "4j", 0, 0.2826, 0.5]], "relaxed_in": "r²SCAN", "starting_structure": "a calculated one, made by putting other elements into a structure from the Materials Project or the Crystallography Open Database and relaxing it with the learned potential PET-OMat"}, "values": {"sites": {"Zr": {"Vzz_1e21_V_per_m2": 2.7, "asymmetry": 0.3, "isotope": "91Zr", "quadrupole_coupling_size_MHz": 11.5, "highest_NQR_line_MHz": 3.39}, "Co": {"Vzz_1e21_V_per_m2": -1.73, "asymmetry": 0.24, "Vzz_axis": "along b (towards a neighbouring Si)", "isotope": "59Co", "quadrupole_coupling_size_MHz": 17.6, "highest_NQR_line_MHz": 3.75}, "Si1": {"Vzz_1e21_V_per_m2": 6.14, "asymmetry": 0.02}, "Si2": {"Vzz_1e21_V_per_m2": 5.69, "asymmetry": 0.03}, "Si3": {"Vzz_1e21_V_per_m2": -2.98, "asymmetry": 0.37}}}, "ground_state": {"method": "r²SCAN", "program": "dft", "energy_above_hull_meV_per_atom": 17, "magnetic_order": "none"}, "notes_on_the_results": {"notes": ["By Löwdin's projections, Co's d orbitals hold 8.13 electrons, and dxy + dx²−y² − (dxz + dyz)/2 − dz² is −0.04, with z along the axis of Vzz. These counts move charge from anions to cations, so they compare only between sites with like neighbours, and to about 0.03 electron. A positive imbalance makes Vzz more positive, but uneven p orbitals, which aren't counted, often outweigh it.", "At Zr, Si1, Si2 and Si3, a coarser mesh of k-points may change the gradient by up to a quarter, or by 0.04 × 10²¹ V/m² where it is small."]}, "run_times": {"this_property": ["r²SCAN single point with electric field gradients, 2 runs (10 atoms): 12 s (1,512 k-points) and 19 s (2,700 k-points) on 16 vCPUs (AMD EPYC).", "r²SCAN single point (10 atoms, 640 k-points): 33 s on 4 vCPUs (AMD EPYC).", "Together these used 10 vCPU-minutes."]}}